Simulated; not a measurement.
{"formula": "C6H14Cl4N4", "space_group": "Pnnm", "property": "lattice thermal conductivity", "of": {"temperature_K": 300}, "method": {"name": "the phonons' Boltzmann equation with three-phonon, four-phonon and isotope scattering, and wave-like tunnelling between branches, on forces from r²SCAN+rVV10", "program": "The DFT code, phono3py 4.13 and FourPhonon 1.3, with our own scripts for the force constants", "known_error": "In our tests near 300 K, some in PBEsol, crystals that were too anharmonic for this method or had imaginary modes came out at 0.3 to 4 times the measured value."}, "notes": ["An element's sites are numbered in the order in which the structure lists them.", "Wavevectors q are in the reciprocal axes of the conventional cell.", "The remaining notes are on the crystal's structure and ground state.", "In a crystal of molecules, the gap in r²SCAN+rVV10 was typically 35 to 45% narrower than by G₀W₀ in our tests."], "caution": "Some of these results are doubtful; see the notes after them.", "values": {"conductivity_W_per_m_K": null}, "structure": {"cell": {"a": 7.956, "b": 9.686, "c": 7.27}, "sites": [["C", "4e", 0, 0, 0.1893], ["C", "8h", 0.1366, 0.0536, 0.0954], ["H", "4e", 0, 0, 0.3381], ["H", "8h", 0.1217, 0.6389, 0.3646], ["H", "8h", 0.1896, 0.5281, 0.1977], ["H", "8h", 0.23, 0.1884, 0.2854], ["N", "8h", 0.2267, 0.6055, 0.2928], ["Cl", "4g", 0.1706, 0.384, 0], ["Cl", "4g", 0.3961, 0.8013, 0]], "relaxed_in": "r²SCAN+rVV10", "starting_structure": "a measured one from the Crystallography Open Database"}, "ground_state": {"method": "r²SCAN+rVV10", "program": "dft", "energy_above_hull_meV_per_atom": 131, "magnetic_order": "none"}, "notes_on_the_results": {"notes": ["The conductivity isn't settled, since the calculation gives its phonons a mean width of 9.4% of their frequencies, which is too wide for the method, whose limit is 8%. That width may be the method's error, since the crystal has stiff bonds, with phonons up to 3209 cm⁻¹, and where such bonds swing, as in a molecular ion, this method can overstate four-phonon scattering. Without four-phonon scattering, whose calculated rates are unsure once they are so high, the mean width would be 3.3%. The fitted force constants give no imaginary phonon.", "Much of the heat would pass by tunnelling between modes, which this method overestimates in a crystal of weakly bound layers, chains or molecules. The solution itself came to 1.48 W/(m K), as a mean over directions. That and the figures below may be far off, and count as no values. In our tests, crystals that were too anharmonic mostly came out at 0.4 to 0.9 times their measured conductivities, but CuI at 4 times. The force constants were fitted to the forces in 36 randomly displaced supercells, with Born charges found by perturbation theory with r²SCAN.", "By direction, the solution came to 1.39 W/(m K) along a, 1.37 along b and 1.68 along c. The lowest isn't settled, since much of it is tunnelling between modes, which this method overestimates across weakly bound layers or chains. The middle principal value, 1.39, may be too high, since 42% of it is tunnelling between modes, which this method overestimates across weakly bound chains or molecules.", "The heat capacity is 1.64 MJ/(m³ K). In displacements as large as classical thermal motion's, the cubic forces are 13% of the harmonic ones. The strongest bonds set that figure, which says little of a loosely held atom. Over all the modes, most of which carry little heat, the phonons' widths are on average 9.4% of their frequencies, and would be 3.3% without four-phonon scattering. Four-phonon collisions make 24% of the scattering of those that carry the heat.", "Half of the heat is carried by phonons below 48 cm⁻¹, and nine tenths below 139, in a spectrum that reaches 3209 and whose widest gap runs from 1702 to 2687. Half is carried by free paths of over 7.5 nm, in modes that hold 1.3% of the heat capacity. Half is carried by phonons that are faster than 2.3 km/s, and half by those that live longer than 3.3 ps. These medians follow whichever modes still carry the heat, so more scattering can raise them.", "By frequency, 38% of the heat is carried below 40 cm⁻¹, and from there, in steps of 20 cm⁻¹, the shares are 23, 14, 7, 3, 5, 2, 2 and 1%, with 5% above 200. By branch, counted from the lowest at each wavevector, the first 6 carry 20, 26, 12, 2, 6 and 3%, and the other 162 together 32%.", "These are the 8 modes with the largest shares of the heat on this mesh of 75 wavevectors, each with its number of equivalent wavevectors, its frequency, speed and lifetime, and their joint share: branch 2 at q = (1/5, 0, 0), ×2, 27 cm⁻¹, 3.0 km/s, 17 ps, 5.8%; branch 2 at q = (0, 1/3, 0), ×2, 33 cm⁻¹, 2.8 km/s, 9.4 ps, 4.2%; branch 3 at q = (1/5, 0, 1/5), ×4, 48 cm⁻¹, 3.8 km/s, 3.5 ps, 3.8%; branch 2 at q = (1/5, 0, 1/5), ×4, 37 cm⁻¹, 2.8 km/s, 5.7 ps, 3.3%; branch 2 at q = (1/5, 1/3, 0), ×4, 35 cm⁻¹, 2.3 km/s, 6.4 ps, 3.0%; branch 2 at q = (0, 0, 1/5), ×2, 26 cm⁻¹, 2.8 km/s, 8.8 ps, 2.9%; branch 7 at q = (1/5, 1/3, 0), ×4, 67 cm⁻¹, 3.2 km/s, 3.2 ps, 2.8%; branch 3 at q = (1/5, 0, 0), ×2, 35 cm⁻¹, 3.4 km/s, 6.7 ps, 2.8%. The modes nearest Γ also stand for the longer waves that the mesh misses, so their shares, and those of the lowest frequencies, depend on the mesh. The four-phonon rates are sampled at random, so the lifetime and share of a mode that is scattered mostly that way can be far off.", "It would be 23% higher without four-phonon scattering, 1% higher with one isotope of each element, and the same by relaxation times, which treat every collision as resisting the flow. Tunnelling between modes gives 46% of it, or 0.68 W/(m K), which is left out of the shares of the heat above. Our own correction for the longest sound waves, which phono3py's mesh samples poorly, gives 10% of the conductivity. In grains of 100 nm, whose walls scatter every phonon, it is 1.39 W/(m K), or 94% as much. That includes 0.68 W/(m K) of tunnelling, which was calculated again with the walls' scattering added to the modes' widths. Of the heat in those grains, tunnelling aside, half is carried below 51 cm⁻¹ and nine tenths below 151, and the lowest three branches carry 53%. Tunnelling isn't calculated again for the mean values without four-phonon scattering and with one isotope of each element, but is held at 0.68 W/(m K).", "By the fitted force constants, the lowest optical mode at Γ is 54 cm⁻¹, moving the atoms mostly along a, with 93% of its kinetic energy on Cl (85% on Cl1); and the lowest mode of the waves that double the cell, at q = (0, 0, 1/2), is 33 cm⁻¹, moving the atoms mostly along a, with 60% of its kinetic energy on Cl (41% on Cl1 and 19% on Cl2), 20% on C (13% on C2) and 16% on N. Under 40 cm⁻¹ the fit can be off by tens of cm⁻¹, and can hide a weak instability. A mode can be low because its atoms are heavy, so these shares needn't show which atom is held most loosely.", "At 300 K its phonons are strongly damped. Heat then also shifts their frequencies, which is left out, and can change the value by a third or more. The widths and the four-phonon share may be too high, and the conductivity too low, since the crystal has stiff bonds, with phonons up to 3209 cm⁻¹, and where such bonds swing, as in a molecular ion, this method can overstate four-phonon scattering. Hydrogen's zero-point motion is large, and its effect on the force constants is left out. In our test, r²SCAN gave LiH 1.5 times its measured conductivity, and NaH 3 times a pressed pellet's.", "A separate calculation of its harmonic spectrum, by frozen waves, found no imaginary mode at its own wavevectors."]}, "run_times": {"this_property": ["Drawing of randomly displaced supercells: 4 s on 4 vCPUs (AMD EPYC).", "r²SCAN+rVV10 single point, 40 runs: from 7 s (168 atoms, 2 k-points) to 35 s (280 atoms, 3 k-points) on 16 vCPUs (Intel Xeon), summing to 11 min.", "r²SCAN DFPT permittivity and Born charges with their ground state (56 atoms, 24 k-points, further k-points of its own for the field's response): 21 s on 16 vCPUs (Intel Xeon).", "phono3py and FourPhonon, phonon Boltzmann transport with three-phonon scattering and randomly sampled four-phonon processes, after a fit of force constants to given forces (56 atoms, 75 three-phonon q-points): 10 min on 16 vCPUs (Intel Xeon).", "Together these used 5.7 vCPU-hours."]}}